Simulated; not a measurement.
{"formula": "Hf2SeS3", "space_group": "P-3m1", "property": "electronic permittivity and Born charges", "method": {"name": "HSE06 perturbation theory, with the ions held, on the structure from r²SCAN+rVV10", "program": "dft", "known_error": "In our tests of HSE06 on 19 crystals without moments, the electronic permittivity was typically 2% from the measured one, and at worst 35% too low."}, "notes": ["The indices and the reflectance, at normal incidence, hold well below the gap and above the vibrations, and the polarisability is by Clausius and Mossotti's relation. A single permittivity is a mean over directions, and the single index and the reflectance follow from the mean electronic permittivity. The principal indices are listed lowest first, and the birefringence is their spread.", "Tensors have x along a and y in the plane of a and b, and a Born tensor is that of the atom at its site's listed position, with a row for each direction of the field. An element's sites are numbered in the structure's order.", "The structure's stability wasn't tested in HSE06.", "The values leave out spin–orbit coupling."], "caution": "Some of these results are doubtful; see the notes after them.", "values": {"electronic_permittivity": 7.31, "refractive_index": 2.7, "principal_refractive_indices": [2.194, 2.925, 2.925], "birefringence": 0.732, "reflectance_below_the_gap": 0.212, "electronic_polarisability_Å3_per_formula_unit": 22.5, "electronic_permittivity_tensor": [[8.56, 0, 0], [0, 8.56, 0], [0, 0, 4.81]], "born_charges_e": [{"site": "Hf1", "mean": 4.88, "tensor": [[6.38, 0, 0], [0, 6.38, 0], [0, 0, 1.86]]}, {"site": "Hf2", "mean": 4.94, "tensor": [[6.24, 0, 0], [0, 6.66, -0.16], [0, -0.13, 1.92]]}, {"site": "Se", "mean": -2.29, "tensor": [[-3.02, 0, 0], [0, -3.02, 0], [0, 0, -0.83]]}, {"site": "S", "mean": -2.52, "tensor": [[-3.23, -0.1, 0.01], [-0.1, -3.34, -0.01], [-0.04, 0.02, -0.99]]}]}, "structure": {"cell": {"a": 7.316, "c": 5.995}, "sites": [["Hf", "1a", 0, 0, 0], ["Hf", "3e", 0.5, 0, 0], ["Se", "2d", "1/3", "2/3", 0.2693], ["S", "6i", 0.1669, 0.8331, 0.7631]], "relaxed_in": "r²SCAN+rVV10", "starting_structure": "a calculated one from the Alexandria database"}, "ground_state": {"method": "r²SCAN+rVV10", "program": "dft", "energy_above_hull_meV_per_atom": 3, "magnetic_order": "none"}, "notes_on_the_results": {"notes": ["The DFT code puts the error of ε∞ from its k-points at 0.21, or 2.9% of its mean, which is within the 5% that we allow.", "Where the gap without exact exchange is narrow or closed, as it is here, HSE06's electronic permittivity can be far off.", "The remaining notes are on the crystal's structure and ground state.", "At its size, the gap in r²SCAN+rVV10 is typically 20 to 40% too narrow, by our tests, and can be under half the real one."]}, "run_times": {"this_property": ["HSE06 single point (12 atoms, 36 k-points): 20 s on 16 vCPUs (AMD EPYC).", "HSE06 DFPT permittivity and Born charges with their ground state (12 atoms, 36 k-points, 6×6×6 k-mesh for the field's response in a reduced basis, 2×2×2 k-mesh for the exact exchange in that response): 21 min on 32 vCPUs (AMD EPYC).", "Together these used 11 vCPU-hours."]}}